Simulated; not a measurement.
{"formula": "FePd3Au2", "space_group": "Cmmm", "property": "Mössbauer parameters", "of": {"nucleus": "197Au"}, "method": {"name": "r²SCAN", "program": "dft", "known_error": "Those of linear gold(I) were 11 to 38% too small, and those of square-planar gold(III) up to 1.9 mm/s off, most of all where the measured one is near zero. These runs use the DFT code's usual PAW data, as the ground state did."}, "notes": ["The hyperfine field rests on the calculated magnetic order, leaves out its orbital and dipolar parts, which can be as large, and isn't given as a value. It has hardly been tested at this nucleus, and may be several times off.", "Spin–orbit coupling is left out, which can move the gradients at and beside Au. In our tests it moved some heavy elements' by next to nothing, and Bi's in Bi₂Se₃ by over half.", "The gradients are those of the magnetic state, whose order, uneven filling of the orbitals or slight distortion can give a site a gradient or an asymmetry that the structure's symmetry forbids.", "The remaining notes are on the crystal's structure and ground state.", "r²SCAN can give a metal moments that are too large, or that the real one lacks, and can choose the wrong order."], "caution": "Some of these results are doubtful; see the notes after them.", "structure": {"cell": {"a": 4.104, "b": 12.333, "c": 7.342}, "sites": [["Fe", "4i", 0, 0.16, 0], ["Pd", "4k", 0, 0, 0.2423], ["Pd", "8n", 0, 0.3272, 0.2245], ["Au", "2b", 0.5, 0, 0], ["Au", "2c", 0.5, 0, 0.5], ["Au", "4j", 0, 0.1682, 0.5]], "relaxed_in": "r²SCAN", "starting_structure": "a guess, made by putting other elements into another crystal's structure, and relaxing or resizing it with learned potentials"}, "values": {"sites": {"Au1": {"isomer_shift_mm_per_s": null, "quadrupole_splitting_mm_per_s": 0.29, "Vzz_1e21_V_per_m2": 2.49, "asymmetry": 0.76, "Vzz_axis": "along a", "contact_hyperfine_field_T": null}, "Au2": {"isomer_shift_mm_per_s": null, "quadrupole_splitting_mm_per_s": -0.56, "Vzz_1e21_V_per_m2": -4.99, "asymmetry": 0.6, "Vzz_axis": "along a", "contact_hyperfine_field_T": null}, "Au3": {"isomer_shift_mm_per_s": null, "quadrupole_splitting_mm_per_s": -0.3, "Vzz_1e21_V_per_m2": -2.78, "asymmetry": 0.17, "Vzz_axis": "along b", "contact_hyperfine_field_T": null}}}, "ground_state": {"method": "r²SCAN", "program": "dft", "energy_above_hull_meV_per_atom": 0, "magnetic_order": "ferromagnetic"}, "notes_on_the_results": {"notes": ["The parameters are for atoms at rest. Velocities are for the γ ray of 77.3 keV. The splitting has the sign of eQVzz, for the ground level's tabulated quadrupole moment Q of +547 mb (Stone, IAEA, INDC(NDS)-0833, 2021). A site's number counts its element's sites in the structure's order.", "At Au1 the isomer shift comes out as +2.39 mm/s.", "At Au1, a coarser mesh of k-points changes the quadrupole splitting by 0.02 mm/s.", "At Au1 the calculation gives a contact hyperfine field of −18.0 T, counted as positive along the crystal's net spin moment.", "At Au2 the isomer shift comes out as +0.52 mm/s.", "At Au2 the calculation gives a contact hyperfine field of −22.9 T, counted as positive along the crystal's net spin moment.", "At Au3 the isomer shift comes out as +0.59 mm/s.", "At Au3 the calculation gives a contact hyperfine field of −35.2 T, counted as positive along the crystal's net spin moment.", "By Löwdin's projections in the DFT code, Au1's d orbitals hold 9.68 electrons, and dxy + dx²−y² − (dxz + dyz)/2 − dz² is +0.01, with z along the axis of Vzz; Au2's d orbitals hold 9.76 electrons, and dxy + dx²−y² − (dxz + dyz)/2 − dz² is +0.02, with z along the axis of Vzz; Au3's d orbitals hold 9.75 electrons, and dxy + dx²−y² − (dxz + dyz)/2 − dz² is 0.00, with z along the axis of Vzz. These counts move charge from anions to cations, so they compare only between sites with like neighbours, and to about 0.03 electron. A positive imbalance makes Vzz more positive, but uneven p orbitals, which aren't counted, often outweigh it.", "The isomer shift is against a source in Pt, from the density at the nucleus by a straight line that is fitted to the measured shifts of 12 sites. It misses those by nearly a fifth of their range, so the shift isn't given as a value."]}, "run_times": {"this_property": ["r²SCAN single point with electric field gradients (12 atoms, 1,120 k-points, spin-polarised): 76 s on 16 vCPUs (Intel Xeon).", "r²SCAN single point with electric field gradients on a coarser k-mesh as a check (12 atoms, 480 k-points, spin-polarised): 34 s on 16 vCPUs (Intel Xeon).", "r²SCAN single point (12 atoms, 576 k-points, spin-polarised): 62 s on 16 vCPUs (AMD EPYC).", "Together these used 46 vCPU-minutes."]}}